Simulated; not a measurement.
{"formula": "ScNbNi6", "space_group": "Pmm2", "property": "Bader charges", "method": {"name": "r²SCAN, with Bader's analysis of the density", "program": "our DFT code", "known_error": "In our tests on over 100 crystals, our DFT code's and VASP's mean charges of an element differed by 0.01 e in the median, and by about 0.3 e at most, in perchlorates, where our DFT code's match a calculation with all the electrons."}, "notes": ["A Bader charge is not an oxidation state: in a salt it's usually smaller, and in an alloy it also counts how the atoms share the space.", "Our own script averages the atoms' charges, and gives any maximum of the density on a bond between two like atoms of a non-metal or metalloid to those atoms.", "Electrons between the atoms, as in an electride, count as an atom's unless the density has a maximum there."], "structure": {"cell": {"a": 4.128, "b": 5.155, "c": 4.611}, "sites": [["Sc", "1a", 0, 0, 0], ["Nb", "1d", 0.5, 0.5, 0.2987], ["Ni", "1b", 0, 0.5, 0.9576], ["Ni", "1c", 0.5, 0, 0.3609], ["Ni", "2g", 0, 0.2501, 0.4915], ["Ni", "2h", 0.5, 0.2618, 0.8045]], "relaxed_in": "r²SCAN", "starting_structure": "a calculated one, made by putting other elements into a structure from the Materials Project or the Crystallography Open Database and relaxing it with the learned potential PET-OMat"}, "values": {"mean_charges_e": {"Sc": 1.54, "Nb": 1.24, "Ni": -0.46}, "mean_basin_volumes_Å3": {"Sc": 9.4, "Nb": 12.8, "Ni": 12.7}}, "ground_state": {"method": "r²SCAN", "program": "our DFT code", "energy_above_hull_meV_per_atom": 31, "magnetic_order": "none"}, "run_times": {"this_property": ["Our DFT code, r²SCAN single point with Bader charges (8 atoms, 864 k-points): 2.0 min on 4 vCPUs (Intel Xeon)."]}}